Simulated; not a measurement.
{"title": "A matched pair for the selective deposition of Ru: RuO₄, with no inhibitor, on Ru(0001) and on TiO₂", "precursor": "RuO₄ [ruthenium tetroxide]", "co-reactant": "H₂ [hydrogen]", "series": ["Selective deposition: each precursor, with no inhibitor, on two surfaces. The first is bare Ru(0001), and the second is amorphous TiO₂ with 4.1 OH per nm²", "Selective deposition: RuO₄ [ruthenium tetroxide], with no inhibitor, on two surfaces. The first is bare Ru(0001), and the second is each member in turn"], "method": "Plane-wave PAW DFT, on periodic slabs. Learned potentials quenched any glass and proposed the poses and paths, and r²SCAN+rVV10 refined the lowest, so it gives the structures, bond lengths and charges. The other functionals' energies are single points on those structures, with hybrids only where the slab has a gap. A lower pose or path may exist, and only a few sorts of first reaction were searched.", "known_errors": "Such calculations failed our test of whether they predict a measured selectivity. A kinetic rule, which we fixed beforehand, turned their energies into a call of growth on one surface, on the other, or with no selectivity. It was right for 22 of 50 published cases (44%), where always saying “no selectivity” is right for 25. Of the 25 selective cases it got 6 and had 3 backwards, and it called 9 of the other 25 selective. Where all the functionals agreed it was right for 19 of 38. On 24 further cases it got 11, as does that same guess. This tests the slabs, the energies and that rule together, and says nothing of any one energy's accuracy. The simpler comparisons of rates that are given here weren't tested themselves, and neither they nor the methods' agreement should be read as a forecast of whether or where a film grows. Each surface is one small, ideal patch, which is taken to stay as it is. A rate is that of the most reactive site that was found, however scarce, so a face with few such sites can seem as reactive as one with many. Steps, grain boundaries, dirt, later reactions, the precursor's decomposition in the gas and the growth of nuclei are left out, so a ratio of first steps' rates isn't a film's selectivity. This method's transition states missed our check against measurements: r²SCAN+rVV10 put 18 of 19, mostly of small molecules on silicon and metals, lower against the gas than experiments do, and was off by 0.38 eV on average (76% of their mean size, or 3.7 decades in a rate at 250 °C), and rev-vdW-DF2 by 0.30 eV (59%). A second check judged r²SCAN+rVV10's mean errors by pass marks that we fixed beforehand. Its measurements are mostly of small molecules, and its desorptions mostly of weakly bound ones, near 200 K. The 55 free-energy barriers to desorption from metals were 22% off, mostly too high, which passes, but is no better than guessing one value for all (rev-vdW-DF2 was 30% off, mostly too low, and misses). Without Au and Ag r²SCAN+rVV10's error is 32%, which would miss. The 31 on bare oxides and graphite were 18% off, which passes (rev-vdW-DF2 was 29% off, and misses). The 20 prefactors of desorption were 1.5 decades off, mostly too high, which only just passes, but is no better than guessing one value for all. The 16 free-energy barriers to a first reaction on metals were 26% off, mostly too low, which misses (rev-vdW-DF2 was 26% off, mostly too low, and misses). The 14 free-energy barriers to a layer's decomposition on metals were 51% off, mostly too high, which misses, and is no better than guessing one value for all (rev-vdW-DF2 was 50% off, and misses). The worst was four times too high, in a perfect layer that left its fragments no free site, and 3 more layers gave no value. The 10 chances that a precursor reacts at a collision were 4.2 decades off, too high in 8, which misses, and is no better than guessing one value for all (rev-vdW-DF2 was 4.0 decades off, too high in 8, and misses). About half of those references are our estimates from the dose that saturates a face, whereas the calculation is for its best site. The 12 chances that H₂ or CH₄ reacts at a collision with a metal were 1.6 decades off, too high in 12, which passes (rev-vdW-DF2 was 1.0 decades off, too high in 10, and passes). The 43 full layers' densities were 27% off, which misses. On metals the outcome was right for 42 of 43 molecules that react on heating, and 18 of 27 that leave whole, which misses. Another 5 of its slowest cases hadn't ended. No rate was checked for a precursor of Mo, Ru or Hf, on a native oxide, or for any precursor on a layer.", "definitions": "Energies are electronic ones, in eV, with no zero-point term. A binding energy, a top and a reaction energy count from the surface and the molecule apart, and are negative where they lie lower. A reaction's top is its highest saddle, or what stands in for one, and its products may lie higher still. Its barrier is that top above the whole molecule's bound state, as it's given. No barrier was searched between that state and the gas or a path's start, so the desorption barrier is taken as the binding's size. A reaction's values are those of the site where its path was followed, and its product may lie lower at another. A table of the fastest reaction's rates takes each method's own fastest at each temperature. A star marks what is bound to the surface, and ·H a molecule or ligand that has taken up a hydrogen.", "rates": {"about": "Rates are by transition-state theory, from each named method's energies on r²SCAN+rVV10's structures, with a value for each temperature. The spread is the range of the methods' logarithms. rev-vdW-DF2 and optB88-vdW are close kin, so their agreement shows little. Gases are ideal, with their translation, rigid rotation, symmetry number and spin. Calculated vibrations are r²SCAN+rVV10's harmonic ones, of the whole molecule and of the surface's light atoms that it engages. A small imaginary one counts as real, and any under 50 cm⁻¹ is raised to that. Every site is taken to cover 0.2 nm², to match the calculated one, to ignore its neighbours and to trap each molecule that strikes it while it's empty. Desorption follows from that by detailed balance. “At once” marks a constant over kT/h, about 10¹³ s⁻¹, where this theory fails and no spread is given. A reaction's rate is how fast an unreacted site is converted for good, if that were its only reaction. A product can fall back until its by-product leaves, or until a further step uses it up, which is assumed to take a second. Only the time that a site spends unreacted is counted, so a rate can exceed that step's. An H atom that splits off an arriving molecule on a metal is assumed not to return. The rate includes the wait for a molecule, so it can't exceed the collisions, and methods that all reach that limit may still differ on the barrier. Tunnelling, other conformers and a weakly bound molecule's free gliding are left out, so the spread isn't the whole error. These are single steps on an ideal face, and not rates of growth.", "celsius": [150, 250, 350], "pressures_Pa": {"precursor": 10, "co-reactant": 100}}, "surfaces": {"Ru(0001)": {"is": "bare Ru(0001)", "work_function_eV": {"r²SCAN+rVV10": 5.15}}, "TiO₂": {"is": "amorphous TiO₂ with 4.1 OH per nm²", "note": "This is one patch of 1.5 nm² of one glass, whose sites differ from each other and from other patches'. It has a hollow about 5 Å deep. In r²SCAN+rVV10 its three water molecules gain 1.35, 1.05 and 0.44 eV in turn, so the last is too weakly bound to stay even in moist air, and the second would probably desorb in a hot, dry reactor.", "slab's_band_edges_from_the_vacuum_eV": {"r²SCAN+rVV10": {"highest_filled": -7.82, "lowest_empty": -4.6}, "HSE06-D3(BJ)": {"highest_filled": -8.55, "lowest_empty": -4.15}}}}, "precursor_on_the_clean_surfaces": {"Ru(0001)": {"cell": "1.01 nm², 64 atoms before the gas, 3×3 k-points and 540 eV", "doubts": ["Some of these results are doubtful; see the notes after them."], "whole_molecule": {"held_by": "9 bonds between its O and the face's Ru and 1 bond between its Ru and the face's Ru", "shortest_distances_Å": {"its O to the face's Ru": 2.13, "its Ru to the face's Ru": 2.78}, "its_most_stretched_bond": "Ru–O, by 17%", "bader_charge_of_the_bound_molecule_e": -1.9, "binding_energy_eV": {"r²SCAN+rVV10": -4.76, "rev-vdW-DF2": -4.09, "optB88-vdW": -4.15, "spread": "0.67 eV (14%)"}, "vibrations": "calculated", "desorption": {"log10_prefactor_per_second_at_250_C": 16.8, "log10_rate_constant_per_second": {"r²SCAN+rVV10": [-39.2, -28.5, -21.2], "rev-vdW-DF2": [-31.1, -21.9, -15.7], "optB88-vdW": [-31.9, -22.5, -16.2], "spread": [8.1, 6.6, 5.5]}}}, "fastest_reaction_by_r²SCAN+rVV10_at_250_C": {"equation": "RuO₄ → RuO₃* + O*", "doubts": ["Some of these results are doubtful; see the notes after them."], "sort": "scission of its Ru–O bond", "lengths_at_its_top_Å": {"Ru–O, parting": 2.31}, "bader_charge_of_the_gas's_atoms_at_its_end_e": -2.4, "barrier_eV": "Its top lies below the bound state that is given.", "top_eV": {"r²SCAN+rVV10": -5.26, "rev-vdW-DF2": -4.54, "optB88-vdW": -4.56, "spread": "0.72 eV (14%)"}, "reaction_energy_eV": {"r²SCAN+rVV10": -5.64, "rev-vdW-DF2": -4.83, "optB88-vdW": -4.86, "spread": "0.81 eV (14%)"}, "vibrations": "calculated", "notes_on_the_results": {"doubts": ["One of its bonds parts where no saddle was located, so its saddle is that of another stage.", "Its reaction energy is that of a lower form of the product, to which no way was calculated."]}}, "log10_rate_of_the_fastest_reaction_per_site_per_second": {"r²SCAN+rVV10": [4.3, 4.3, 4.2], "rev-vdW-DF2": [4.3, 4.3, 4.2], "optB88-vdW": [4.3, 4.3, 4.2], "spread": [0.0, 0.0, 0.0]}, "notes_on_the_results": {"doubts": ["The search for poses also met a reacted state (RuO₄ → RuO₂* + O* + O*) at about -6.7 eV in r²SCAN+rVV10, below the bound molecule and every product on the surface that is given. No path to it is given, so the molecule may be held more firmly than these values and rates suggest.", "One of its paths starts from a minimum at about -5.3 eV in r²SCAN+rVV10, which lies below the bound molecule but wasn't counted as whole. A molecule that settles there is held more firmly, and may face higher barriers, than is given."]}}, "TiO₂": {"cell": "1.46 nm², 117 atoms before the gas, 1×1 k-points and 540 eV", "doubts": ["Some of these results are doubtful; see the notes after them."], "whole_molecule": {"held_by": "2 bonds between its O and the face's Ti", "shortest_distances_Å": {"its O to the face's Ti": 2.46}, "bader_charge_of_the_bound_molecule_e": -0.05, "binding_energy_eV": {"r²SCAN+rVV10": -0.72, "rev-vdW-DF2": -0.45, "optB88-vdW": -0.6, "HSE06-D3(BJ)": -0.6, "ωB97M-V": -0.59, "spread": "0.27 eV (38%)"}, "vibrations": "calculated", "desorption": {"log10_prefactor_per_second_at_250_C": 16.2, "log10_rate_constant_per_second": {"r²SCAN+rVV10": [8.9, 10.3, 11.2], "rev-vdW-DF2": [12.1, 12.9, "at once"], "optB88-vdW": [10.3, 11.5, 12.2], "HSE06-D3(BJ)": [10.3, 11.4, 12.2], "ωB97M-V": [10.5, 11.6, 12.3], "spread": [3.2, 2.6, null]}}}, "fastest_reaction_by_r²SCAN+rVV10_at_250_C": {"equation": "O–H* + RuO₄ → O–RuO₃(OH)*", "doubts": ["Some of these results are doubtful; see the notes after them."], "sort": "addition of the face's O–H to its oxo ligand", "lengths_at_its_top_Å": {"O–H, parting": 1.25, "H–O, forming": 1.17, "Ru–O, forming": 2.15}, "bader_charge_of_the_gas's_atoms_at_its_end_e": -0.24, "barrier_eV": {"r²SCAN+rVV10": 1.25, "rev-vdW-DF2": 1.18, "optB88-vdW": 1.2, "HSE06-D3(BJ)": 1.5, "ωB97M-V": 1.61, "spread": "0.43 eV (34%)"}, "top_eV": {"r²SCAN+rVV10": 0.53, "rev-vdW-DF2": 0.72, "optB88-vdW": 0.6, "HSE06-D3(BJ)": 0.9, "ωB97M-V": 1.02, "spread": "0.49 eV (92%)"}, "reaction_energy_eV": {"r²SCAN+rVV10": 0.04, "rev-vdW-DF2": 0.27, "optB88-vdW": 0.11, "HSE06-D3(BJ)": 0.34, "ωB97M-V": 0.37, "spread": "0.33 eV"}, "vibrations": "calculated", "log10_prefactor_per_second_at_250_C": 11.5, "notes_on_the_results": {"doubts": ["By r²SCAN+rVV10 at 250 °C its product mostly falls back, so its rate rests on the assumed further step, and would be higher if that is quicker."]}}, "log10_rate_of_the_fastest_reaction_per_site_per_second": {"r²SCAN+rVV10": [-15.3, -15.0, -14.8], "rev-vdW-DF2": [-18.0, -17.2, -16.6], "optB88-vdW": [-16.2, -15.7, -15.4], "HSE06-D3(BJ)": [-18.9, -17.9, -17.2], "ωB97M-V": [-19.2, -18.2, -17.5], "spread": [3.9, 3.2, 2.7]}, "notes_on_the_results": {"doubts": ["D3's coefficients for Ru switch near these structures, by a step of about 0.08 eV for each such atom, so HSE06-D3(BJ)'s values are less sure."]}}}, "co_reactant_on_the_clean_surface": {"Ru(0001)": {"cell": "1.01 nm², 64 atoms before the gas, 3×3 k-points and 510 eV", "doubts": ["Some of these results are doubtful; see the notes after them."], "whole_molecule": {"held_by": "2 bonds between its H and the face's Ru", "shortest_distances_Å": {"its H to the face's Ru": 1.7}, "its_most_stretched_bond": "H–H, by 28%", "bader_charge_of_the_bound_molecule_e": -0.07, "binding_energy_eV": {"r²SCAN+rVV10": -0.68, "rev-vdW-DF2": -0.51, "optB88-vdW": -0.43, "spread": "0.25 eV (37%)"}, "vibrations": "calculated", "desorption": {"log10_prefactor_per_second_at_250_C": 14.7, "log10_rate_constant_per_second": {"r²SCAN+rVV10": [7.1, 8.5, 9.5], "rev-vdW-DF2": [9.1, 10.2, 10.9], "optB88-vdW": [10.1, 11.0, 11.6], "spread": [3.0, 2.5, 2.1]}}}, "fastest_reaction_by_r²SCAN+rVV10_at_250_C": {"equation": "H₂ → H* + H*", "doubts": ["Some of these results are doubtful; see the notes after them."], "sort": "scission of its H–H bond", "lengths_at_its_top_Å": {"H–H, parting": 1.17}, "bader_charge_of_the_gas's_atoms_at_its_end_e": -0.56, "barrier_eV": {"r²SCAN+rVV10": 0.02, "rev-vdW-DF2": 0.03, "optB88-vdW": 0.04, "spread": "0.02 eV"}, "top_eV": {"r²SCAN+rVV10": -0.66, "rev-vdW-DF2": -0.48, "optB88-vdW": -0.38, "spread": "0.28 eV (42%)"}, "reaction_energy_eV": {"r²SCAN+rVV10": -1.38, "rev-vdW-DF2": -1.17, "optB88-vdW": -1.04, "spread": "0.34 eV (25%)"}, "vibrations": "calculated", "notes_on_the_results": {"doubts": ["By r²SCAN+rVV10 at 250 °C its H could return within a second, so its rate holds only if that H is carried off."]}}, "log10_rate_of_the_fastest_reaction_per_site_per_second": {"r²SCAN+rVV10": [6.3, 6.2, 6.2], "rev-vdW-DF2": [6.3, 6.2, 6.2], "optB88-vdW": [6.3, 6.2, 6.2], "spread": [0.0, 0.0, 0.0]}, "notes_on_the_results": {"doubts": ["The bound molecule has a bond far longer than in the gas (H–H, by 28%), so it's only loosely called whole."]}}}, "comparison": {"about": "These are calculated steps on ideal slabs, and no forecast of whether or where a film grows, even where the methods agree. A rule that we built on such steps called 22 of 50 published cases of selective deposition rightly (44%), where always saying “no selectivity” gets 25. What follows comes from the same states as the rates above. The precursor's uptake is how often an empty site gains it for at least a second. Where the bound molecule stays that long, every collision is assumed to count, less any that a calculated saddle before that state turns back. Otherwise it's the collisions times the chance of its likeliest reaction that leaves its central atom there. It has a range where a product can fall back or carry that atom off, or where the whole molecule, if it ignored its neighbours, would fill most sites but leaves within a second, as the further step that uses that state up takes a second or no time. Where r²SCAN+rVV10 has a by-product leave within that second, its calculated exit is the further step, and gives no range.", "log10_of_the_precursor's_uptake_on_Ru(0001)_over_that_on_TiO₂": {"r²SCAN+rVV10": ["11.1 to 19.6", "9.9 to 19.3", "9.1 to 19.0"], "rev-vdW-DF2": ["13.4 to 22.3", "11.8 to 21.5", "10.6 to 20.9"], "optB88-vdW": ["12.0 to 20.5", "10.6 to 20.0", "9.7 to 19.6"], "spread": [2.7, 2.2, 1.9]}, "at_250_C": "By r²SCAN+rVV10, on Ru(0001) the precursor binds by 4.8 eV and stays, and is assumed to be taken up at every collision, which is an upper limit, as any barrier on its way in is left out. On TiO₂ the precursor is taken up by reacting (O–H* + RuO₄ → O–RuO₃(OH)*), at under 10^-10 s⁻¹, or at about 10^-6 s⁻¹ if that product, which can fall back, is used up at once. Its calculated uptake is at least tenfold faster on Ru(0001) by all 3 methods."}}